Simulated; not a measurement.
{"formula": "Cs3Br2Cl", "space_group": "Immm", "property": "Bader charges", "method": {"name": "r²SCAN+rVV10, with Bader's analysis of the density", "program": "our DFT code", "known_error": "In our tests on over 100 crystals, our DFT code's and VASP's mean charges of an element differed by 0.01 e in the median, and by about 0.3 e at most, in perchlorates, where our DFT code's match a calculation with all the electrons."}, "notes": ["A Bader charge is not an oxidation state: in a salt it's usually smaller, and in an alloy it also counts how the atoms share the space.", "Our own script averages the atoms' charges, and gives any maximum of the density on a bond between two like atoms of a non-metal or metalloid to those atoms.", "The remaining notes are on the crystal's structure and ground state.", "The gap of a halide in r²SCAN+rVV10 is typically 25 to 35% too narrow, by our tests."], "structure": {"cell": {"a": 5.032, "b": 7.132, "c": 15.111}, "sites": [["Cs", "2a", 0, 0, 0], ["Cs", "4i", 0, 0, 0.3413], ["Br", "4j", 0.5, 0, 0.1692], ["Cl", "2d", 0.5, 0, 0.5]], "relaxed_in": "r²SCAN+rVV10", "starting_structure": "a calculated one from the Alexandria database"}, "values": {"mean_charges_e": {"Cs": 0.84, "Br": -0.83, "Cl": -0.86}, "mean_basin_volumes_Å3": {"Cs": 40.7, "Br": 47.9, "Cl": 40.9}}, "ground_state": {"method": "r²SCAN+rVV10", "program": "our DFT code", "energy_above_hull_meV_per_atom": 44, "magnetic_order": "none"}, "notes_on_the_results": {"notes": ["The basins leave out 5% of the cell, where the density is under 0.001 electrons per bohr³."]}, "run_times": {"this_property": ["Our DFT code, r²SCAN+rVV10 single point with Bader charges (6 atoms, 144 k-points): 29 s on 4 vCPUs (Intel Xeon)."]}}